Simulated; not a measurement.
{"formula": "TbMn6Sn6", "space_group": "P6/mmm", "property": "Bader charges", "method": {"name": "r²SCAN, with Bader's analysis of the density", "program": "our DFT code", "known_error": "In our tests on ten compounds of lanthanides with 4f in the core, our DFT code's charge on the lanthanide was 0.03 to 0.08 e higher than VASP's, and no other element's differed by more."}, "notes": ["Sites are numbered by element in the order of the structure's list, and are given only where an element's atoms differ by 0.05 e or more.", "A Bader charge is not an oxidation state: in a salt it's usually smaller, and in an alloy it also counts how the atoms share the space.", "Our own script averages the atoms' charges, and gives any maximum of the density on a bond between two like atoms of a non-metal or metalloid to those atoms.", "Electrons between the atoms, as in an electride, count as an atom's unless the density has a maximum there.", "The values leave out spin–orbit coupling.", "The remaining notes are on the crystal's structure and ground state.", "Tb is calculated as trivalent, with its 4f electrons held in the core, so their moment and levels are left out. Its PAW file is pslibrary's, regenerated with an added f projector that was set by agreement with VASP.", "The ground state's values with spin–orbit coupling are our DFT code's without it, plus the changes that VASP finds in r²SCAN, since our DFT code can't add it with our PAW files that hold 4f electrons in the core.", "r²SCAN can give a metal moments that are too large, or that the real one lacks, and can choose the wrong order.", "r²SCAN's large moments on Mn made several metals' volumes over 5% too large in our tests."], "caution": "The crystal's structure or ground state is in some doubt; see the notes after the results.", "structure": {"cell": {"a": 5.685, "c": 9.143}, "sites": [["Tb", "1a", 0, 0, 0], ["Mn", "6i", 0.5, 0, 0.2469], ["Sn", "2c", "1/3", "2/3", 0], ["Sn", "2d", "1/3", "2/3", 0.5], ["Sn", "2e", 0, 0, 0.3358]], "relaxed_in": "r²SCAN", "starting_structure": "a measured one from the Crystallography Open Database"}, "values": {"mean_charges_e": {"Tb": 1.44, "Mn": 0.31, "Sn": -0.55}, "charges_of_unlike_sites_e": {"Sn1": -0.82, "Sn2": -0.31, "Sn3": -0.53}, "mean_basin_volumes_Å3": {"Tb": 18.2, "Mn": 14.4, "Sn": 25.2}}, "ground_state": {"method": "r²SCAN", "program": "our DFT code", "energy_above_hull_meV_per_atom": 5, "magnetic_order_without_4f_moments": "ferromagnetic", "kind_of_order_is_decided_in_this_method": false}, "notes_on_the_results": {"notes": ["The remaining notes are on the crystal's structure and ground state.", "Its volume ends 7% larger than in the measured structure from which it began, which is beyond the usual error.", "The magnetic order is undecided, since the lowest states are too close to rank with confidence."]}, "run_times": {"this_property": ["Our DFT code, r²SCAN single point with Bader charges (13 atoms, 600 k-points, spin-polarised): 44 s on 16 vCPUs (AMD EPYC)."]}}